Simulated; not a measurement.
{"formula": "Ba4SnTe5", "space_group": "I4", "property": "band gap", "method": {"name": "HSE06, without phonons or spin–orbit coupling, but for the values that name the coupling", "program": "dft", "known_error": "In our tests on 150 semiconductors to which it gave 1 to 4 eV, HSE06 missed the measured gap by 0.3 eV on average, and was up to about 1 eV too narrow in ionic ones."}, "notes": ["The change that spin–orbit coupling makes to the gap is from HSE06 made self-consistent with it.", "In our tests on 16 gaps under 4 eV, HSE06 with the coupling was 0.2 eV narrower than measured on average, and it can be 1 eV narrower in an ionic crystal.", "Coordinates of k are in the reciprocal axes of the conventional cell."], "structure": {"cell": {"a": 10.909, "c": 6.965}, "sites": [["Ba", "8c", 0.098, 0.2999, 0], ["Sn", "2a", 0, 0, 0.471], ["Te", "2a", 0, 0, 0.0463], ["Te", "8c", 0.0964, 0.2888, 0.4989]], "relaxed_in": "r²SCAN+rVV10", "starting_structure": "a calculated one from the Alexandria database"}, "values": {"band_gap_eV": 2.29, "gap_type": "indirect", "valence_top_at": "zone-boundary point k = (0.5, 0.5, 0.5)", "conduction_bottom_at": "zone-boundary point k = (1, 0, 0)", "least_direct_gap_eV": 2.46, "least_direct_gap_at": "zone-boundary point k = (0.5, 0.5, 0)", "band_gap_with_spin_orbit_eV": 2.12, "least_direct_gap_with_spin_orbit_eV": 2.36}, "ground_state": {"method": "r²SCAN+rVV10", "program": "dft", "energy_above_hull_meV_per_atom": 34, "band_gap_eV": 1.95, "band_gap_with_spin_orbit_eV": 1.77, "magnetic_order": "none"}, "run_times": {"this_property": ["HSE06 single point with band energies, 2 runs (10 atoms): 49 s (3×3×3 k-mesh, bands at 4 k-points) and 74 s (45 k-points, bands at 8 k-points) on 16 vCPUs (AMD EPYC).", "HSE06+SOC single point with band energies (10 atoms, 3×3×3 k-mesh, bands at 4 k-points): 3.6 min on 32 vCPUs (AMD EPYC).", "Together these used 2.5 vCPU-hours."]}}